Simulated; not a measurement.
{"formula": "Nb8V", "space_group": "I4/mmm", "property": "Bader charges", "method": {"name": "r²SCAN, with Bader's analysis of the density", "program": "our DFT code", "known_error": "In our tests on over 100 crystals, our DFT code's and VASP's mean charges of an element differed by 0.01 e in the median, and by about 0.3 e at most, in perchlorates, where our DFT code's match a calculation with all the electrons."}, "notes": ["A Bader charge is not an oxidation state: in a salt it's usually smaller, and in an alloy it also counts how the atoms share the space.", "Our own script averages the atoms' charges, and gives any maximum of the density on a bond between two like atoms of a non-metal or metalloid to those atoms.", "Electrons between the atoms, as in an electride, count as an atom's unless the density has a maximum there.", "The remaining notes are on the crystal's structure and ground state.", "r²SCAN can give a metal moments that are too large, or that the real one lacks, and can choose the wrong order."], "caution": "The crystal's structure or ground state is in some doubt; see the notes after the results.", "structure": {"cell": {"a": 9.827, "c": 3.287}, "sites": [["Nb", "8h", 0.3365, 0.3365, 0], ["Nb", "8i", 0.33, 0, 0], ["V", "2a", 0, 0, 0]], "relaxed_in": "r²SCAN", "starting_structure": "a calculated one from the Alexandria database"}, "values": {"mean_charges_e": {"Nb": -0.02, "V": 0.19}, "mean_basin_volumes_Å3": {"Nb": 18.1, "V": 14.1}}, "ground_state": {"method": "r²SCAN", "program": "our DFT code", "energy_above_hull_meV_per_atom": 24, "magnetic_order": "antiferromagnetic"}, "notes_on_the_results": {"notes": ["The remaining notes are on the crystal's structure and ground state.", "A non-collinear magnetic order, of which none was calculated, is likely to be lower."]}, "run_times": {"this_property": ["Our DFT code, r²SCAN single point with Bader charges (36 atoms, 192 k-points, spin-polarised): 5.8 min on 16 vCPUs (AMD EPYC)."]}}